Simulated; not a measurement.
{"formula": "BaInO3", "space_group": "Pm-3m", "property": "band gap", "method": {"name": "HSE06, without phonons or spin–orbit coupling", "program": "dft", "known_error": "In our tests HSE06 and r²SCAN disagreed on which magnets are half-metals, as on Co₂MnSi and Co₂FeSi, and we have no test of one spin's gap against measurement."}, "notes": ["HSE06 exaggerates a metal's splitting of the spins, and can make a half-metal of one that really has no such gap, or no moments.", "The calculation keeps the crystal's symmetry, so it could miss a gap that needs orbitals or charges to order, or atoms to pair.", "The remaining notes are on the crystal's structure and ground state.", "Without a U, r²SCAN can turn an insulating oxide or halide with moments into a metal.", "r²SCAN can give a metal moments that are too large, or that the real one lacks, and can choose the wrong order."], "values": {"band_gap_eV": 0.0, "gap_of_one_spin_eV": 4.7, "sizes_of_the_largest_moments_within_atomic_spheres_μB": {"O": 0.36}}, "structure": {"cell": {"a": 4.23}, "sites": [["Ba", "1a", 0, 0, 0], ["In", "1b", 0.5, 0.5, 0.5], ["O", "3c", 0, 0.5, 0.5]], "relaxed_in": "r²SCAN", "starting_structure": "a calculated one from the Materials Project"}, "ground_state": {"method": "r²SCAN", "program": "dft", "energy_above_hull_meV_per_atom": 140, "band_gap_eV": 0.0, "magnetic_order": "ferromagnetic"}, "notes_on_the_results": {"notes": ["It is a half-metal in HSE06: the majority spin has a gap of 4.70 eV, with the Fermi level about 0.6 eV above the gap's lower edge.", "In r²SCAN it is a half-metal too.", "The remaining notes are on the crystal's structure and ground state.", "The crystal's relaxation began in space group Amm2 with 10 atoms in the primitive cell, and ended within 0.03 Å of the higher symmetry of space group Pm-3m."]}, "run_times": {"this_property": ["HSE06 single point with band energies (5 atoms, 250 k-points, bands at 8 k-points, spin-polarised): 8.0 min on 16 vCPUs (AMD EPYC)."]}}